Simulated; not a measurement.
{"series": "a molecule that takes the H off one passivated site (at H168, a dangling bond on Si, backed by three N) in a stack of Si₃N₄ on the polar faces of Al₀.₂₅Ga₀.₇₅N, by the molecule", "what_changes": "the molecule", "about": "These values are gathered from the members' own records, and the series may have further members that aren't given here. A pair of members is compared in the methods that have both. The methods disagree on it if two put it in opposite orders, each by more than any stated margin, and it's otherwise too close to tell if one is within that margin. Signs are counted likewise. A percentage is null where the mean size is within the margin. Agreement between methods doesn't show that they're right.", "quantities": [{"quantity": "the barrier from the start, in eV", "methods_and_checks": [{"for": ["HCl", "HF"], "about": "Plane-wave PAW DFT, with waves that fade out about a cutoff of 510 eV and end at 561, the one k-point (¼, ¼, ¼) and 0.01 eV of Gaussian smearing. A learned potential proposed each route, and r²SCAN and HSE06 each relaxed its ends and its elastic band, unless a member's note says otherwise. The other hybrids are single points on HSE06's path, and the other functionals on r²SCAN's. Each member has its own lowest route, so the partner atoms can differ, as well as what the series changes. A route has a start and an end. Each is this route's own local minimum, with the reactants or the products side by side, and their lowest form can lie well under it. A site alone was relaxed once from the clean stack's structure, with no search for lower forms. Against 10 measured activation energies of H₂'s reaction with dangling bonds and of the H's loss, with zero-point terms, HSE06 was 0.35 eV off on average (16% of their size). That missed our marks, but beat predicting no change between like cases. The others' mean misses were: HISS 0.36 eV (17%), r²SCAN 0.39 eV (18%). At the Si and Ge of a channel, its barriers counted from H₂ in the gas were on average 0.33 eV too low (21%), and its energies to free an H atom 0.48 eV too high (18%). Some of the measured barriers count from H₂ dissolved in the oxide, which could move that first error by 0.1 eV (6%) either way. Those are all in Si, SiGe, SiC or SiO₂, and no other material's, passivant's or step's energy was checked."}, {"for": ["H₂", "H₂O", "NH₃"], "about": "Plane-wave PAW DFT, with waves that fade out about a cutoff of 510 eV and end at 561, the one k-point (¼, ¼, ¼) and 0.01 eV of Gaussian smearing. A learned potential proposed each route, and r²SCAN and HSE06 each relaxed its ends and its elastic band, unless a member's note says otherwise. The other hybrids are single points on HSE06's path, and the other functionals on r²SCAN's. Each member has its own lowest route, so the partner atoms can differ, as well as what the series changes. A route has a start and an end. Each is this route's own local minimum, with the reactants or the products side by side, and their lowest form can lie well under it. Against 10 measured activation energies of H₂'s reaction with dangling bonds and of the H's loss, with zero-point terms, HSE06 was 0.35 eV off on average (16% of their size). That missed our marks, but beat predicting no change between like cases. The others' mean misses were: HISS 0.36 eV (17%), r²SCAN 0.39 eV (18%). At the Si and Ge of a channel, its barriers counted from H₂ in the gas were on average 0.33 eV too low (21%), and its energies to free an H atom 0.48 eV too high (18%). Some of the measured barriers count from H₂ dissolved in the oxide, which could move that first error by 0.1 eV (6%) either way. Those are all in Si, SiGe, SiC or SiO₂, and no other material's, passivant's or step's energy was checked."}], "members": [{"member": "HCl", "HSE06": 0.65, "HISS": 0.76, "r²SCAN": 0.63, "r²SCAN+rVV10": 0.62, "RPBE": 0.48}, {"member": "HF", "HSE06": 1.96, "HISS": 2.06, "r²SCAN": 1.88, "r²SCAN+rVV10": 1.89, "RPBE": 1.82}, {"member": "H₂", "HSE06": 1.79, "HISS": 2.0, "r²SCAN": 1.74, "r²SCAN+rVV10": 1.72, "RPBE": 1.62}, {"member": "H₂O", "HSE06": 1.77, "HISS": 1.96, "r²SCAN": 1.73, "r²SCAN+rVV10": 1.72, "RPBE": 1.59}, {"member": "NH₃", "HSE06": 2.08, "HISS": 2.26, "r²SCAN": 1.98, "r²SCAN+rVV10": 1.97, "RPBE": 1.81}], "agreement": {"margin": 0.05, "all methods": {"on_each_member's_sign": {"agree": 5, "disagree": 0}, "on_each_pair's_order": {"agree": 8, "disagree": 0, "too_close_to_tell": 2}}, "HISS against HSE06": {"on_each_member's_sign": {"agree": 5, "disagree": 0}, "on_each_pair's_order": {"agree": 9, "disagree": 0, "too_close_to_tell": 1}, "mean_difference": 0.158, "mean_absolute_difference_as_percent_of_the_mean_size": 9.6, "mean_absolute_difference_in_changes_between_members_as_percent_of_their_mean_size": 9.8}, "r²SCAN against HSE06": {"on_each_member's_sign": {"agree": 5, "disagree": 0}, "on_each_pair's_order": {"agree": 9, "disagree": 0, "too_close_to_tell": 1}, "mean_difference": -0.058, "mean_absolute_difference_as_percent_of_the_mean_size": 3.5, "mean_absolute_difference_in_changes_between_members_as_percent_of_their_mean_size": 6.6}, "r²SCAN+rVV10 against HSE06": {"on_each_member's_sign": {"agree": 5, "disagree": 0}, "on_each_pair's_order": {"agree": 9, "disagree": 0, "too_close_to_tell": 1}, "mean_difference": -0.066, "mean_absolute_difference_as_percent_of_the_mean_size": 4.0, "mean_absolute_difference_in_changes_between_members_as_percent_of_their_mean_size": 5.9}, "RPBE against HSE06": {"on_each_member's_sign": {"agree": 5, "disagree": 0}, "on_each_pair's_order": {"agree": 8, "disagree": 0, "too_close_to_tell": 2}, "mean_difference": -0.186, "mean_absolute_difference_as_percent_of_the_mean_size": 11.3, "mean_absolute_difference_in_changes_between_members_as_percent_of_their_mean_size": 8.9}}}, {"quantity": "the reverse barrier, in eV", "methods_and_checks": [{"for": ["HCl", "HF"], "about": "Plane-wave PAW DFT, with waves that fade out about a cutoff of 510 eV and end at 561, the one k-point (¼, ¼, ¼) and 0.01 eV of Gaussian smearing. A learned potential proposed each route, and r²SCAN and HSE06 each relaxed its ends and its elastic band, unless a member's note says otherwise. The other hybrids are single points on HSE06's path, and the other functionals on r²SCAN's. Each member has its own lowest route, so the partner atoms can differ, as well as what the series changes. A route has a start and an end. Each is this route's own local minimum, with the reactants or the products side by side, and their lowest form can lie well under it. A site alone was relaxed once from the clean stack's structure, with no search for lower forms. Against 10 measured activation energies of H₂'s reaction with dangling bonds and of the H's loss, with zero-point terms, HSE06 was 0.35 eV off on average (16% of their size). That missed our marks, but beat predicting no change between like cases. The others' mean misses were: HISS 0.36 eV (17%), r²SCAN 0.39 eV (18%). At the Si and Ge of a channel, its barriers counted from H₂ in the gas were on average 0.33 eV too low (21%), and its energies to free an H atom 0.48 eV too high (18%). Some of the measured barriers count from H₂ dissolved in the oxide, which could move that first error by 0.1 eV (6%) either way. Those are all in Si, SiGe, SiC or SiO₂, and no other material's, passivant's or step's energy was checked."}, {"for": ["H₂", "H₂O", "NH₃"], "about": "Plane-wave PAW DFT, with waves that fade out about a cutoff of 510 eV and end at 561, the one k-point (¼, ¼, ¼) and 0.01 eV of Gaussian smearing. A learned potential proposed each route, and r²SCAN and HSE06 each relaxed its ends and its elastic band, unless a member's note says otherwise. The other hybrids are single points on HSE06's path, and the other functionals on r²SCAN's. Each member has its own lowest route, so the partner atoms can differ, as well as what the series changes. A route has a start and an end. Each is this route's own local minimum, with the reactants or the products side by side, and their lowest form can lie well under it. Against 10 measured activation energies of H₂'s reaction with dangling bonds and of the H's loss, with zero-point terms, HSE06 was 0.35 eV off on average (16% of their size). That missed our marks, but beat predicting no change between like cases. The others' mean misses were: HISS 0.36 eV (17%), r²SCAN 0.39 eV (18%). At the Si and Ge of a channel, its barriers counted from H₂ in the gas were on average 0.33 eV too low (21%), and its energies to free an H atom 0.48 eV too high (18%). Some of the measured barriers count from H₂ dissolved in the oxide, which could move that first error by 0.1 eV (6%) either way. Those are all in Si, SiGe, SiC or SiO₂, and no other material's, passivant's or step's energy was checked."}], "members": [{"member": "HCl", "HSE06": 0.77, "HISS": 0.86, "r²SCAN": 0.71, "r²SCAN+rVV10": 0.69, "RPBE": 0.65}, {"member": "HF", "HSE06": 1.76, "HISS": 1.96, "r²SCAN": 1.75, "r²SCAN+rVV10": 1.74, "RPBE": 1.49}, {"member": "H₂", "HSE06": 2.46, "HISS": 2.66, "r²SCAN": 2.44, "r²SCAN+rVV10": 2.43, "RPBE": 2.33}, {"member": "H₂O", "HSE06": 1.45, "HISS": 1.63, "r²SCAN": 1.46, "r²SCAN+rVV10": 1.44, "RPBE": 1.32}, {"member": "NH₃", "HSE06": 1.27, "HISS": 1.36, "r²SCAN": 1.22, "r²SCAN+rVV10": 1.21, "RPBE": 1.18}], "agreement": {"margin": 0.05, "all methods": {"on_each_member's_sign": {"agree": 5, "disagree": 0}, "on_each_pair's_order": {"agree": 10, "disagree": 0}}, "HISS against HSE06": {"on_each_member's_sign": {"agree": 5, "disagree": 0}, "on_each_pair's_order": {"agree": 10, "disagree": 0}, "mean_difference": 0.152, "mean_absolute_difference_as_percent_of_the_mean_size": 9.9, "mean_absolute_difference_in_changes_between_members_as_percent_of_their_mean_size": 8.5}, "r²SCAN against HSE06": {"on_each_member's_sign": {"agree": 5, "disagree": 0}, "on_each_pair's_order": {"agree": 10, "disagree": 0}, "mean_difference": -0.026, "mean_absolute_difference_as_percent_of_the_mean_size": 1.9, "mean_absolute_difference_in_changes_between_members_as_percent_of_their_mean_size": 4.7}, "r²SCAN+rVV10 against HSE06": {"on_each_member's_sign": {"agree": 5, "disagree": 0}, "on_each_pair's_order": {"agree": 10, "disagree": 0}, "mean_difference": -0.04, "mean_absolute_difference_as_percent_of_the_mean_size": 2.6, "mean_absolute_difference_in_changes_between_members_as_percent_of_their_mean_size": 4.7}, "RPBE against HSE06": {"on_each_member's_sign": {"agree": 5, "disagree": 0}, "on_each_pair's_order": {"agree": 10, "disagree": 0}, "mean_difference": -0.148, "mean_absolute_difference_as_percent_of_the_mean_size": 9.6, "mean_absolute_difference_in_changes_between_members_as_percent_of_their_mean_size": 9.6}}}, {"quantity": "the reaction energy, in eV", "methods_and_checks": [{"for": ["HCl", "HF"], "about": "Plane-wave PAW DFT, with waves that fade out about a cutoff of 510 eV and end at 561, the one k-point (¼, ¼, ¼) and 0.01 eV of Gaussian smearing. A learned potential proposed each route, and r²SCAN and HSE06 each relaxed its ends and its elastic band, unless a member's note says otherwise. The other hybrids are single points on HSE06's path, and the other functionals on r²SCAN's. Each member has its own lowest route, so the partner atoms can differ, as well as what the series changes. A route has a start and an end. Each is this route's own local minimum, with the reactants or the products side by side, and their lowest form can lie well under it. A site alone was relaxed once from the clean stack's structure, with no search for lower forms. Against 10 measured activation energies of H₂'s reaction with dangling bonds and of the H's loss, with zero-point terms, HSE06 was 0.35 eV off on average (16% of their size). That missed our marks, but beat predicting no change between like cases. The others' mean misses were: HISS 0.36 eV (17%), r²SCAN 0.39 eV (18%). At the Si and Ge of a channel, its barriers counted from H₂ in the gas were on average 0.33 eV too low (21%), and its energies to free an H atom 0.48 eV too high (18%). Some of the measured barriers count from H₂ dissolved in the oxide, which could move that first error by 0.1 eV (6%) either way. Those are all in Si, SiGe, SiC or SiO₂, and no other material's, passivant's or step's energy was checked."}, {"for": ["H₂", "H₂O", "NH₃"], "about": "Plane-wave PAW DFT, with waves that fade out about a cutoff of 510 eV and end at 561, the one k-point (¼, ¼, ¼) and 0.01 eV of Gaussian smearing. A learned potential proposed each route, and r²SCAN and HSE06 each relaxed its ends and its elastic band, unless a member's note says otherwise. The other hybrids are single points on HSE06's path, and the other functionals on r²SCAN's. Each member has its own lowest route, so the partner atoms can differ, as well as what the series changes. A route has a start and an end. Each is this route's own local minimum, with the reactants or the products side by side, and their lowest form can lie well under it. Against 10 measured activation energies of H₂'s reaction with dangling bonds and of the H's loss, with zero-point terms, HSE06 was 0.35 eV off on average (16% of their size). That missed our marks, but beat predicting no change between like cases. The others' mean misses were: HISS 0.36 eV (17%), r²SCAN 0.39 eV (18%). At the Si and Ge of a channel, its barriers counted from H₂ in the gas were on average 0.33 eV too low (21%), and its energies to free an H atom 0.48 eV too high (18%). Some of the measured barriers count from H₂ dissolved in the oxide, which could move that first error by 0.1 eV (6%) either way. Those are all in Si, SiGe, SiC or SiO₂, and no other material's, passivant's or step's energy was checked."}], "members": [{"member": "HCl", "HSE06": -0.12, "HISS": -0.1, "r²SCAN": -0.08, "r²SCAN+rVV10": -0.07, "RPBE": -0.18}, {"member": "HF", "HSE06": 0.2, "HISS": 0.1, "r²SCAN": 0.13, "r²SCAN+rVV10": 0.15, "RPBE": 0.33}, {"member": "H₂", "HSE06": -0.67, "HISS": -0.67, "r²SCAN": -0.7, "r²SCAN+rVV10": -0.71, "RPBE": -0.71}, {"member": "H₂O", "HSE06": 0.32, "HISS": 0.33, "r²SCAN": 0.27, "r²SCAN+rVV10": 0.28, "RPBE": 0.27}, {"member": "NH₃", "HSE06": 0.81, "HISS": 0.9, "r²SCAN": 0.76, "r²SCAN+rVV10": 0.76, "RPBE": 0.63}], "agreement": {"margin": 0.05, "all methods": {"on_each_member's_sign": {"agree": 5, "disagree": 0}, "on_each_pair's_order": {"agree": 9, "disagree": 1}}, "HISS against HSE06": {"on_each_member's_sign": {"agree": 5, "disagree": 0}, "on_each_pair's_order": {"agree": 10, "disagree": 0}, "mean_difference": 0.004, "mean_absolute_difference_as_percent_of_the_mean_size": 10.4, "mean_absolute_difference_in_changes_between_members_as_percent_of_their_mean_size": 11.8}, "r²SCAN against HSE06": {"on_each_member's_sign": {"agree": 5, "disagree": 0}, "on_each_pair's_order": {"agree": 10, "disagree": 0}, "mean_difference": -0.032, "mean_absolute_difference_as_percent_of_the_mean_size": 11.3, "mean_absolute_difference_in_changes_between_members_as_percent_of_their_mean_size": 7.1}, "r²SCAN+rVV10 against HSE06": {"on_each_member's_sign": {"agree": 5, "disagree": 0}, "on_each_pair's_order": {"agree": 10, "disagree": 0}, "mean_difference": -0.026, "mean_absolute_difference_as_percent_of_the_mean_size": 10.8, "mean_absolute_difference_in_changes_between_members_as_percent_of_their_mean_size": 6.2}, "RPBE against HSE06": {"on_each_member's_sign": {"agree": 5, "disagree": 0}, "on_each_pair's_order": {"agree": 9, "disagree": 1}, "mean_difference": -0.04, "mean_absolute_difference_as_percent_of_the_mean_size": 21.7, "mean_absolute_difference_in_changes_between_members_as_percent_of_their_mean_size": 18.8}}}, {"quantity": "the top's height over the separated reactants, with the site neutral, any molecule in the gas and any carrier at the band edge of Al₀.₂₅Ga₀.₇₅N, in eV", "methods_and_checks": [{"for": ["HCl", "HF"], "about": "Plane-wave PAW DFT, with waves that fade out about a cutoff of 510 eV and end at 561, the one k-point (¼, ¼, ¼) and 0.01 eV of Gaussian smearing. A learned potential proposed each route, and r²SCAN and HSE06 each relaxed its ends and its elastic band, unless a member's note says otherwise. The other hybrids are single points on HSE06's path, and the other functionals on r²SCAN's. Each member has its own lowest route, so the partner atoms can differ, as well as what the series changes. A route has a start and an end. Each is this route's own local minimum, with the reactants or the products side by side, and their lowest form can lie well under it. A site alone was relaxed once from the clean stack's structure, with no search for lower forms. Against 10 measured activation energies of H₂'s reaction with dangling bonds and of the H's loss, with zero-point terms, HSE06 was 0.35 eV off on average (16% of their size). That missed our marks, but beat predicting no change between like cases. The others' mean misses were: HISS 0.36 eV (17%), r²SCAN 0.39 eV (18%). At the Si and Ge of a channel, its barriers counted from H₂ in the gas were on average 0.33 eV too low (21%), and its energies to free an H atom 0.48 eV too high (18%). Some of the measured barriers count from H₂ dissolved in the oxide, which could move that first error by 0.1 eV (6%) either way. Those are all in Si, SiGe, SiC or SiO₂, and no other material's, passivant's or step's energy was checked."}, {"for": ["H₂", "H₂O", "NH₃"], "about": "Plane-wave PAW DFT, with waves that fade out about a cutoff of 510 eV and end at 561, the one k-point (¼, ¼, ¼) and 0.01 eV of Gaussian smearing. A learned potential proposed each route, and r²SCAN and HSE06 each relaxed its ends and its elastic band, unless a member's note says otherwise. The other hybrids are single points on HSE06's path, and the other functionals on r²SCAN's. Each member has its own lowest route, so the partner atoms can differ, as well as what the series changes. A route has a start and an end. Each is this route's own local minimum, with the reactants or the products side by side, and their lowest form can lie well under it. Against 10 measured activation energies of H₂'s reaction with dangling bonds and of the H's loss, with zero-point terms, HSE06 was 0.35 eV off on average (16% of their size). That missed our marks, but beat predicting no change between like cases. The others' mean misses were: HISS 0.36 eV (17%), r²SCAN 0.39 eV (18%). At the Si and Ge of a channel, its barriers counted from H₂ in the gas were on average 0.33 eV too low (21%), and its energies to free an H atom 0.48 eV too high (18%). Some of the measured barriers count from H₂ dissolved in the oxide, which could move that first error by 0.1 eV (6%) either way. Those are all in Si, SiGe, SiC or SiO₂, and no other material's, passivant's or step's energy was checked."}], "members": [{"member": "HCl", "HSE06": 2.29, "HISS": 2.23, "r²SCAN": 2.05, "r²SCAN+rVV10": 1.67, "RPBE": 2.98}, {"member": "HF", "HSE06": 1.67, "HISS": 1.72, "r²SCAN": 1.38, "r²SCAN+rVV10": 1.19, "RPBE": 1.91}, {"member": "H₂", "HSE06": 2.67, "HISS": 2.81, "r²SCAN": 2.57, "r²SCAN+rVV10": 2.45, "RPBE": 2.84}, {"member": "H₂O", "HSE06": 1.87, "HISS": 1.92, "r²SCAN": 1.6, "r²SCAN+rVV10": 1.33, "RPBE": 2.33}, {"member": "NH₃", "HSE06": 2.56, "HISS": 2.63, "r²SCAN": 2.25, "r²SCAN+rVV10": 1.92, "RPBE": 3.0}], "agreement": {"margin": 0.05, "all methods": {"on_each_member's_sign": {"agree": 5, "disagree": 0}, "on_each_pair's_order": {"agree": 7, "disagree": 2, "too_close_to_tell": 1}}, "HISS against HSE06": {"on_each_member's_sign": {"agree": 5, "disagree": 0}, "on_each_pair's_order": {"agree": 10, "disagree": 0}, "mean_difference": 0.05, "mean_absolute_difference_as_percent_of_the_mean_size": 3.3, "mean_absolute_difference_in_changes_between_members_as_percent_of_their_mean_size": 15.6}, "r²SCAN against HSE06": {"on_each_member's_sign": {"agree": 5, "disagree": 0}, "on_each_pair's_order": {"agree": 10, "disagree": 0}, "mean_difference": -0.242, "mean_absolute_difference_as_percent_of_the_mean_size": 10.9, "mean_absolute_difference_in_changes_between_members_as_percent_of_their_mean_size": 17.5}, "r²SCAN+rVV10 against HSE06": {"on_each_member's_sign": {"agree": 5, "disagree": 0}, "on_each_pair's_order": {"agree": 10, "disagree": 0}, "mean_difference": -0.5, "mean_absolute_difference_as_percent_of_the_mean_size": 22.6, "mean_absolute_difference_in_changes_between_members_as_percent_of_their_mean_size": 36.4}, "RPBE against HSE06": {"on_each_member's_sign": {"agree": 5, "disagree": 0}, "on_each_pair's_order": {"agree": 7, "disagree": 2, "too_close_to_tell": 1}, "mean_difference": 0.4, "mean_absolute_difference_as_percent_of_the_mean_size": 18.1, "mean_absolute_difference_in_changes_between_members_as_percent_of_their_mean_size": 46.8}}}, {"quantity": "the reaction energy between the separated reactants and products, in eV", "methods_and_checks": ["Plane-wave PAW DFT, with waves that fade out about a cutoff of 510 eV and end at 561, the one k-point (¼, ¼, ¼) and 0.01 eV of Gaussian smearing. A learned potential proposed each route, and r²SCAN and HSE06 each relaxed its ends and its elastic band, unless a member's note says otherwise. The other hybrids are single points on HSE06's path, and the other functionals on r²SCAN's. Each member has its own lowest route, so the partner atoms can differ, as well as what the series changes. A route has a start and an end. Each is this route's own local minimum, with the reactants or the products side by side, and their lowest form can lie well under it. A site alone was relaxed once from the clean stack's structure, with no search for lower forms. Against 10 measured activation energies of H₂'s reaction with dangling bonds and of the H's loss, with zero-point terms, HSE06 was 0.35 eV off on average (16% of their size). That missed our marks, but beat predicting no change between like cases. The others' mean misses were: HISS 0.36 eV (17%), r²SCAN 0.39 eV (18%). At the Si and Ge of a channel, its barriers counted from H₂ in the gas were on average 0.33 eV too low (21%), and its energies to free an H atom 0.48 eV too high (18%). Some of the measured barriers count from H₂ dissolved in the oxide, which could move that first error by 0.1 eV (6%) either way. Those are all in Si, SiGe, SiC or SiO₂, and no other material's, passivant's or step's energy was checked."], "members": [{"member": "HCl", "HSE06": 0.23, "HISS": 0.1, "r²SCAN": 0.05, "r²SCAN+rVV10": -0.2, "RPBE": 0.74}, {"member": "HF", "HSE06": -1.23, "HISS": -1.31, "r²SCAN": -1.46, "r²SCAN+rVV10": -1.53, "RPBE": -1.08}], "agreement": {"margin": 0.05, "all methods": {"on_each_member's_sign": {"agree": 1, "disagree": 1}, "on_each_pair's_order": {"agree": 1, "disagree": 0}}, "HISS against HSE06": {"on_each_member's_sign": {"agree": 2, "disagree": 0}, "on_each_pair's_order": {"agree": 1, "disagree": 0}, "mean_difference": -0.105, "mean_absolute_difference_as_percent_of_the_mean_size": 14.4, "mean_absolute_difference_in_changes_between_members_as_percent_of_their_mean_size": 3.4}, "r²SCAN against HSE06": {"on_each_member's_sign": {"agree": 1, "disagree": 0, "too_close_to_tell": 1}, "on_each_pair's_order": {"agree": 1, "disagree": 0}, "mean_difference": -0.205, "mean_absolute_difference_as_percent_of_the_mean_size": 28.1, "mean_absolute_difference_in_changes_between_members_as_percent_of_their_mean_size": 3.4}, "r²SCAN+rVV10 against HSE06": {"on_each_member's_sign": {"agree": 1, "disagree": 1}, "on_each_pair's_order": {"agree": 1, "disagree": 0}, "mean_difference": -0.365, "mean_absolute_difference_as_percent_of_the_mean_size": 50.0, "mean_absolute_difference_in_changes_between_members_as_percent_of_their_mean_size": 8.9}, "RPBE against HSE06": {"on_each_member's_sign": {"agree": 2, "disagree": 0}, "on_each_pair's_order": {"agree": 1, "disagree": 0}, "mean_difference": 0.33, "mean_absolute_difference_as_percent_of_the_mean_size": 45.2, "mean_absolute_difference_in_changes_between_members_as_percent_of_their_mean_size": 24.7}}}]}